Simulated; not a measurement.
{"formula": "Zr8Pd3Zn", "space_group": "P4/mmm", "property": "surface energy and work function", "of": {"face": "(1 0 0)", "terminations": ["Zr4PdZn, with Zr4Pd2 at 1.66 Å beneath it as cut", "Zr4Pd2, with Zr4PdZn at 1.66 Å beneath it as cut"]}, "method": {"name": "r²SCAN on a slab", "program": "dft", "known_error": "In our r²SCAN tests, work functions were 0.2 eV too low on average and up to 0.7 (37 faces of 16 crystals), and five elements' mean surface energies within 21% of measurement; compounds' are untested."}, "notes": ["The surface stress is rough: in our test on one face of a metal, it went from 0.8 to 1.9 N/m with the mesh and the thickness.", "The cut breaks 22.1 Zr–Zr (3.10 to 3.32 Å), 16.6 Zr–Pd (2.90 to 2.91 Å), 5.5 Zr–Zn (2.91 Å), 4.1 Pd–Pd (3.32 Å) and 1.4 Zn–Zn (3.32 Å) bonds per nm², for the two new faces together.", "The slab's two sides differ, so its energy and stress are their means, and any pair of numbers is in the order of the terminations.", "The slab is bare and stoichiometric. A learned potential (PET-OMat) chose its cut and starting positions, from which r²SCAN relaxed it, with its middle held. A reconstruction may have been missed, and no other thickness was tried."], "values": {"mean_surface_energy_J_per_m2": 1.98, "work_function_eV": [3.52, 3.55], "mean_tensile_surface_stress_averaged_over_directions_N_per_m": 2.1, "outer_atoms_move_out_from_slab_middle_A": [{"Zr": -0.1, "Pd": -0.17, "Zn": 0.02}, {"Zr": -0.09, "Pd": -0.2}]}, "structure": {"cell": {"a": 3.325, "c": 21.784}, "sites": [["Zr", "2g", 0, 0, 0.171], ["Zr", "2g", 0, 0, 0.3276], ["Zr", "2h", 0.5, 0.5, 0.0781], ["Zr", "2h", 0.5, 0.5, 0.4215], ["Pd", "1a", 0, 0, 0], ["Pd", "2h", 0.5, 0.5, 0.2492], ["Zn", "1b", 0, 0, 0.5]], "relaxed_in": "r²SCAN", "starting_structure": "a guess, made by putting other elements into another crystal's structure, and relaxing or resizing it with learned potentials", "slab": {"atoms": 48, "thickness_A": 13.3, "surface_cell": {"a": 3.32, "b": 21.78, "gamma": 90.0}}}, "ground_state": {"method": "r²SCAN", "program": "dft", "energy_above_hull_meV_per_atom": 0, "magnetic_order": "none"}, "notes_on_the_results": {"notes": ["Another cut of this face gives 2.0 J/m², as the mean of its two sides.", "Another cut of this face gives 2.04 J/m²."]}, "run_times": {"this_property": ["The learned potential PET-OMat, first guess at the structure, which DFT may not use (12 atoms): 8 s on 4 vCPUs (Intel Xeon).", "The learned potential PET-OMat, screening and relaxations of candidate slabs, 3 runs (at most 112 atoms): from 58 s (1 face) to 3.5 min (15 faces) on 16 vCPUs, summing to 5.5 min.", "r²SCAN relaxation in a fixed cell, 7 runs (cell with vacuum): from 15 s (24 atoms, 64 k-points, 4 steps) to 5.5 min (48 atoms, 22 k-points, 8 steps) on 16 vCPUs, summing to 19 min.", "r²SCAN single point (12 atoms, 289 k-points, cell with vacuum): 84 s on 4 vCPUs (Intel Xeon).", "r²SCAN single point, 11 runs: from 7 s (12 atoms, 867 k-points) to 3.6 min (96 atoms, 34 k-points, cell with vacuum) on 16 vCPUs, summing to 14 min.", "Together these used 10 vCPU-hours.", "These runs were for 7 cuts of its faces together."]}}